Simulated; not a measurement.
{"formula": "BaFeZnGa2", "space_group": "P4/mmm", "property": "electric field gradients and quadrupole couplings", "method": {"name": "r²SCAN", "program": "dft", "known_error": "In our tests on 74 crystals, none a known magnet or with a U, 83 quadrupole couplings lay typically 10% from the measured ones, but small ones can be far off, and in four salts with nearly degenerate d orbitals Fe's Mössbauer splittings were mostly 1.6 to 3 times too large."}, "notes": ["The gradients are for atoms at rest. Vzz is the tensor's principal value of largest size. A coupling is the size of eQVzz/h, for the isotope's tabulated quadrupole moment Q (Stone, IAEA, INDC(NDS)-0833, 2021).", "The gradients are those of the magnetic state, whose order, uneven filling of the orbitals or slight distortion can give a site a gradient or an asymmetry that the structure's symmetry forbids. Where it makes a site's atoms differ, the largest is given. An NQR line leaves out the hyperfine field of that order, which would split it.", "The remaining notes are on the crystal's structure and ground state.", "r²SCAN puts the magnetic metals Cr, Fe and Co too low in energy beside many of their compounds, so one that has been made can seem unstable, most of all where that element is among its competing phases.", "r²SCAN can give a metal moments that are too large, or that the real one lacks, and can choose the wrong order."], "caution": "Some of these results are doubtful; see the notes after them.", "values": {"sites": {"Ba": {"Vzz_1e21_V_per_m2": 0.78, "asymmetry": 0.0, "isotope": "137Ba", "quadrupole_coupling_size_MHz": 4.45, "highest_NQR_line_MHz": 2.23}, "Fe": {"Vzz_1e21_V_per_m2": -1.55, "asymmetry": 0.0}, "Zn": {"Vzz_1e21_V_per_m2": -10.4, "asymmetry": 0.0, "isotope": "67Zn", "quadrupole_coupling_size_MHz": 30.8, "highest_NQR_line_MHz": 9.23}, "Ga": {"Vzz_1e21_V_per_m2": -15.5, "asymmetry": 0.27, "Vzz_axis": "at right angles to c (towards a neighbouring Fe)", "isotope": "69Ga", "quadrupole_coupling_size_MHz": 64.0, "highest_NQR_line_MHz": 32.4}}}, "structure": {"cell": {"a": 4.713, "c": 4.872}, "sites": [["Ba", "1a", 0, 0, 0], ["Fe", "1d", 0.5, 0.5, 0.5], ["Zn", "1c", 0.5, 0.5, 0], ["Ga", "2e", 0, 0.5, 0.5]], "relaxed_in": "r²SCAN", "starting_structure": "a calculated one from the Alexandria database"}, "ground_state": {"method": "r²SCAN", "program": "dft", "energy_above_hull_meV_per_atom": 132, "magnetic_order": "antiferromagnetic"}, "notes_on_the_results": {"notes": ["By Löwdin's projections, Ga's p orbital along the axis of Vzz holds 0.91 electrons, and the two across it 0.68 each on average. These counts move charge from anions to cations, so they compare only between sites with like neighbours, and to about 0.03 electron. In our tests such counts followed large changes of a gradient, but not always those of about 10%.", "At Ba, Fe and Zn, a coarser mesh of k-points may change the gradient by up to a quarter, or by 0.04 × 10²¹ V/m² where it is small."]}, "run_times": {"this_property": ["r²SCAN single point with electric field gradients, 2 runs (10 atoms, spin-polarised): 39 s (10×10×10 k-mesh) and 70 s (2,025 k-points) on 16 vCPUs (Intel Xeon).", "r²SCAN single point (10 atoms, 432 k-points, spin-polarised): 19 s on 16 vCPUs (Intel Xeon).", "Together these used 34 vCPU-minutes."]}}